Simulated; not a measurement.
{"formula": "GeTe", "space_group": "P3m1", "property": "Bader charges", "method": {"name": "r²SCAN+rVV10, with Bader's analysis of the density", "program": "our DFT code", "known_error": "In our tests on over 100 crystals, our DFT code's and VASP's mean charges of an element differed by 0.01 e in the median, and by about 0.3 e at most, in perchlorates, where our DFT code's match a calculation with all the electrons."}, "notes": ["A Bader charge is not an oxidation state: in a salt it's usually smaller, and in an alloy it also counts how the atoms share the space.", "Our own script averages the atoms' charges, and gives any maximum of the density on a bond between two like atoms of a non-metal or metalloid to those atoms.", "Electrons between the atoms, as in an electride, count as an atom's unless the density has a maximum there.", "The values leave out spin–orbit coupling."], "caution": "The crystal's structure or ground state is in some doubt; see the notes after the results.", "values": {"mean_charges_e": {"Ge": 0.36, "Te": -0.36}, "mean_basin_volumes_Å3": {"Ge": 25.5, "Te": 36.3}}, "structure": {"cell": {"a": 3.942, "c": 4.589}, "sites": [["Ge", "1a", 0, 0, 0], ["Te", "1b", "1/3", "2/3", 0.3356]], "relaxed_in": "r²SCAN+rVV10", "starting_structure": "a calculated one from the Alexandria database"}, "ground_state": {"method": "r²SCAN+rVV10", "program": "our DFT code", "energy_above_hull_meV_per_atom": 95, "magnetic_order": "none"}, "notes_on_the_results": {"notes": ["The remaining notes are on the crystal's structure and ground state.", "The crystal lies 95 meV per atom above another structure of this formula, one from Alexandria in space group R-3m.", "Another structure of this formula, one from the Materials Project in space group R3m, lies 70 meV per atom below the crystal."]}, "run_times": {"this_property": ["Our DFT code, r²SCAN+rVV10 single point with Bader charges (2 atoms, 3,888 k-points): 23 s on 4 vCPUs (Intel Xeon)."]}}